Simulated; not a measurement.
{"reaction": "CoCp(CO)(NH3) → CoCp(NH3) + CO", "what": "Loss of CO from ammine(carbonyl)(cyclopentadienyl)cobalt as a neutral molecule, in the gas", "ligands": {"Cp": "cyclopentadienyl", "CO": "carbonyl", "NH3": "ammine"}, "about": "Each species is calculated as one uncharged molecule in vacuum, in its lowest form found, whatever its form in a real solid, liquid or vapour. Molecules are chosen to fill series, and some have never been made.", "series": ["Loss of CO from MCp(CO)(NH3) as a neutral molecule, in the gas", "Loss of CO from CoCp(CO)Z (Z neutral) as a neutral molecule, in the gas"], "method": {"program": "The DFT code, in Gaussian basis sets, with all electrons and scalar relativity (X2C).", "structures": "Shapes, conformers and spins were searched with the learned potential OrbMol-v2. The lowest few of each spin were then relaxed in PBE0-D3(BJ), which also gave the harmonic vibrations. That used x2c-TZVPPall on C and H, and the energies' basis on other atoms.", "energies": "Single points on those structures, each with a search for lower electronic states, in x2c-TZVPPall (quadruple zeta from K on) with added diffuse functions, and with no counterpoise correction. Open shells are unrestricted, and so is a singlet where that lowers it. Each species has the spin that is lowest in ωB97M-V, which is the main method. ωB97M(2) is a double hybrid. Its second-order term can fail badly for a partly filled d shell, above all in the first row.", "CCSD(T)": "On restricted Hartree–Fock orbitals, in x2c-TZVPPall, plus MP2's change on going to x2c-QZVPPall with added diffuse functions. Hf to Hg instead have cc-pwCVTZ-PP and cc-pwCVQZ-PP, with core potentials. The valence is correlated, with any shells just under it, and the rest is frozen. It isn't extrapolated to a complete basis. Where CCSD(T)'s reference wasn't Hartree–Fock's lowest determinant, both runs of MP2 kept that reference, by maximum overlap. ", "thermal_terms": "An ideal gas at 1 bar, of rigid rotors with PBE0-D3(BJ)'s unscaled harmonic vibrations. The entropy of modes under about 100 cm⁻¹ is damped by Grimme's formula. Only one conformer counts, so entropies and free energies of floppy molecules are rough. All the methods share these terms, and the spin–orbit shift.", "charges_and_bond_orders": "Intrinsic charges and spin populations come from the DFT code's own form of intrinsic atomic orbitals, and bond orders are Wiberg–Mayer indices in similar orbitals.", "spin_orbit_coupling": "Only degenerate radicals' first-order lowering is counted, from their PBE0 orbitals, or for a free atom from the DFT code's built-in PBE atom."}, "check_against_measurements": "On 25 measured binding enthalpies of neutral ligands (mostly CO on transition metals, and amines and ethers on group 13), ωB97M-V is off by a mean of 13 kJ/mol (12%), and misses the marks that were set beforehand. Its changes between like molecules are 52% off, and 23 of the 27 clear ones have the right sign. The other methods' mean errors are PBE0-D3(BJ) 14% (a miss), r²SCAN-D4 17% (a miss), ωB97M(2) 27% (a miss), CCSD(T) 9.9% on 18. CCSD(T)'s leaves out 2 cases with a free Cu atom or opposed spins, withheld by a rule made after this check showed that such values can be far off.", "check_of_the_search": "Of 139 random reactions that were searched again, with 2.5 times the effort and other random starts, 0 of 263 species and 2 of 32 saddles came out over 4 kJ/mol lower. The largest fall in a barrier was 41 kJ/mol (13%). The reaction enthalpies moved by a mean of 0.1 kJ/mol (0.04%). That leaves out 1 whose repeat hadn't ended.", "doubts": ["Some of these results are doubtful; see the notes after them."], "products_less_reactants": {"enthalpy_at_298_K_kJ_per_mol": {"ωB97M-V": 97.6, "PBE0-D3(BJ)": 127.4, "r²SCAN-D4": 161.5, "ωB97M(2)": 128.6, "CCSD(T)": 109.1}, "agreement": "The 5 values agree on its sign. They span 64 kJ/mol, or 66% of ωB97M-V's.", "its_parts_kJ_per_mol": {"ωB97M-V electronic energy": 103.3, "spin–orbit shift": 0.0, "PBE0-D3(BJ) zero-point energy": -7.3, "heating to 298 K": 1.6}, "PBE0-D3(BJ)_entropy_at_298_K_J_per_mol_K": 141, "ωB97M-V_Gibbs_energy_at_1_bar_kJ_per_mol": {"298 K": 56, "500 K": 26, "700 K": -2}, "D3(BJ)_dispersion's_part_of_PBE0's_value_kJ_per_mol": 9.0}, "the_broken_bond_in_PBE0-D3(BJ)": {"ligand": "CO", "distances_Å": {"Co–C": 1.784}, "bond_order": 0.97, "relaxed_force_constant_N_per_m": 267, "ligand's_intrinsic_charge_e": -0.25, "ligand's_Bader_charge_e": -0.3, "electronic_energy_to_part_the_unrelaxed_fragments_kJ_per_mol": 180, "their_relaxation_afterwards_kJ_per_mol": {"the rest": -44, "the ligand": -3}}, "ceilings_on_the_rate": {"method": "A rough ceiling, as no path was searched: the equilibrium constant, times the rate at which the two products would rejoin if every collision of hard spheres 5 Å across did so, and at most kT/h. A barrier to rejoining, a change of spin or the need to line up makes the real rate lower, perhaps by powers of ten. It's the forward rate alone, in the high-pressure limit, so a small molecule at a reactor's pressure can be far slower, and a surface far faster. The rates aren't checked against measurements, and an error of 10 kJ/mol changes one 8-fold at 300 °C. The methods share their entropies, whose error can be tenfold too, and isn't in the spread.", "200 °C": {"log10_of_the_rate_per_s": {"ωB97M-V": 6.6, "PBE0-D3(BJ)": 3.3, "r²SCAN-D4": -0.5, "ωB97M(2)": 3.1, "CCSD(T)": 5.3}, "spread_across_methods_in_powers_of_ten": 7.1, "in_ωB97M-V": {"set_by": "the products' parting", "ΔH_kJ_per_mol": 96, "log10_of_the_prefactor_of_exp(−ΔH/RT)_per_s": 17.2}}, "300 °C": {"log10_of_the_rate_per_s": {"ωB97M-V": 8.4, "PBE0-D3(BJ)": 5.7, "r²SCAN-D4": 2.6, "ωB97M(2)": 5.6, "CCSD(T)": 7.3}, "spread_across_methods_in_powers_of_ten": 5.8, "in_ωB97M-V": {"set_by": "the products' parting", "ΔH_kJ_per_mol": 95, "log10_of_the_prefactor_of_exp(−ΔH/RT)_per_s": 17.1}}, "400 °C": {"log10_of_the_rate_per_s": {"ωB97M-V": 9.7, "PBE0-D3(BJ)": 7.4, "r²SCAN-D4": 4.7, "ωB97M(2)": 7.3, "CCSD(T)": 8.8}, "spread_across_methods_in_powers_of_ten": 5.0, "in_ωB97M-V": {"set_by": "the products' parting", "ΔH_kJ_per_mol": 94, "log10_of_the_prefactor_of_exp(−ΔH/RT)_per_s": 17.0}}}, "species": [{"species": "CoCp(CO)(NH3)", "name": "ammine(carbonyl)(cyclopentadienyl)cobalt", "formula": "C6H8CoNO", "spin": "triplet", "⟨S²⟩_in_ωB97M-V": 2.053, "spins_tried": ["singlet", "triplet"], "electronic_energies_of_other_low_spins_over_this_one_kJ_per_mol": {"singlet": {"ωB97M-V": 9.4, "PBE0-D3(BJ)": 12.7, "r²SCAN-D4": -16.7, "ωB97M(2)": -115.8}}, "starts_relaxed": {"by the learned potential": 50, "by DFT, until clearly higher": 5}, "in_PBE0-D3(BJ)": {"bonds_to_the_centre": [{"ligand": "Cp", "count": 1, "binds": "by 5 of its 5 possible donor atoms", "distances_Å": {"Co–C": [2.193, 2.194, 2.225, 2.26, 2.263]}, "sum_of_those_bonds'_orders": 0.73, "ligand's_intrinsic_charge_e": -0.7}, {"ligand": "CO", "count": 1, "distances_Å": {"Co–C": 1.784}, "bond_order": 0.97, "relaxed_force_constant_N_per_m": 267, "ligand's_intrinsic_charge_e": -0.25}, {"ligand": "NH3", "count": 1, "distances_Å": {"Co–N": 2.185}, "bond_order": 0.24, "relaxed_force_constant_N_per_m": 58, "ligand's_intrinsic_charge_e": 0.11}], "angles_degrees": {"C–Co–Cp": [129], "C–Co–N": [103], "Cp–Co–N": [126]}, "centre's_charge_e": {"intrinsic": 0.85, "Bader": 0.78}, "centre's_intrinsic_spin_population": 1.92, "dipole_moment_D": 4.83, "highest_filled_level_eV": -4.84, "orbital_gap_eV": 3.96, "zero_point_energy_kJ_per_mol": 338.5, "entropy_at_298_K_J_per_mol_K": 441, "strongest_harmonic_infrared_bands_[cm⁻¹,km/mol]": [[788, 77], [793, 60], [1152, 155], [2075, 1075], [3624, 47]], "atoms_Å": "Co 0.000 0.000 0.000; C -1.425 -0.799 1.462; C -1.409 -1.723 0.392; C -0.099 -2.244 0.281; C 0.689 -1.665 1.305; C -0.129 -0.782 2.046; H -2.286 -0.247 1.809; H -2.242 -1.958 -0.252; H 0.238 -2.964 -0.448; H 1.730 -1.883 1.496; H 0.165 -0.215 2.917; C -0.376 0.278 -1.722; O -0.699 0.311 -2.821; N 1.612 1.423 0.390; H 1.321 2.391 0.310; H 2.008 1.295 1.312; H 2.350 1.278 -0.287"}}, {"species": "CoCp(NH3)", "name": "ammine(cyclopentadienyl)cobalt", "formula": "C5H8CoN", "spin": "triplet", "⟨S²⟩_in_ωB97M-V": 2.02, "spins_tried": ["singlet", "triplet"], "electronic_energies_of_other_low_spins_over_this_one_kJ_per_mol": {"broken-symmetry singlet (a mixture of spins, with ⟨S²⟩ = 1.00 in ωB97M-V)": {"ωB97M-V": 58.5, "PBE0-D3(BJ)": 54.1, "r²SCAN-D4": 50.9, "ωB97M(2)": 38.7}}, "starts_relaxed": {"by the learned potential": 46, "by DFT, until clearly higher": 2}, "in_PBE0-D3(BJ)": {"bonds_to_the_centre": [{"ligand": "Cp", "count": 1, "binds": "by 5 of its 5 possible donor atoms", "distances_Å": {"Co–C": [2.096, 2.096, 2.147, 2.149, 2.169]}, "sum_of_those_bonds'_orders": 1.05, "ligand's_intrinsic_charge_e": -0.84}, {"ligand": "NH3", "count": 1, "distances_Å": {"Co–N": 2.009}, "bond_order": 0.36, "relaxed_force_constant_N_per_m": 131, "ligand's_intrinsic_charge_e": 0.16}], "angles_degrees": {"Cp–Co–N": [157]}, "centre's_charge_e": {"intrinsic": 0.68, "Bader": 0.56}, "centre's_intrinsic_spin_population": 1.87, "dipole_moment_D": 6.22, "highest_filled_level_eV": -4.49, "orbital_gap_eV": 3.5, "zero_point_energy_kJ_per_mol": 317.8, "entropy_at_298_K_J_per_mol_K": 384, "strongest_harmonic_infrared_bands_[cm⁻¹,km/mol]": [[777, 50], [794, 68], [1019, 53], [1183, 151], [1651, 47]], "atoms_Å": "Co 0.000 0.000 0.000; C 1.750 0.104 1.243; C 1.999 -0.629 0.049; C 1.795 0.243 -1.054; C 1.419 1.517 -0.543; C 1.387 1.423 0.870; H 1.849 -0.268 2.251; H 2.324 -1.657 -0.009; H 1.942 -0.008 -2.094; H 1.223 2.405 -1.126; H 1.139 2.224 1.550; N -1.973 -0.006 0.381; H -2.297 -0.873 0.793; H -2.537 0.174 -0.442; H -2.153 0.736 1.045"}}, {"species": "CO", "name": "carbon monoxide", "formula": "CO", "smiles": "[C-]#[O+]", "spin": "singlet"}], "notes_on_the_results": {"doubts": ["The methods disagree on the spin of CoCp(CO)(NH3): the singlet is lower in r²SCAN-D4 and ωB97M(2). Every value is for the triplet.", "The DFT code warned of CoCp(NH3) in CCSD(T) (reference not lowest), so that method's value is less sure."]}, "run_times": ["search over shapes, conformers and spins, with the learned potential OrbMol-v2, 3 runs (2 to 17 atoms): 11 to 228 s each on 4 vCPUs (AMD EPYC, Intel Xeon).", "PBE0-D3(BJ) relaxations and vibrations, in the DFT code, 2 runs (15 to 17 atoms): 788 to 2,097 s each on 8 vCPUs (AMD EPYC).", "single points in four functionals, with PBE0's charges and bond orders, in the DFT code, 4 runs (15 to 17 atoms): 403 to 584 s each on 8 vCPUs (AMD EPYC).", "PBE0-D3(BJ) relaxations and vibrations, in the DFT code (2 atoms): 6 s on 4 vCPUs (AMD EPYC).", "single points in four functionals, with PBE0's charges and bond orders, in the DFT code (2 atoms): 9 s on 4 vCPUs (AMD EPYC).", "CCSD(T) in a triple-zeta basis, and MP2 in a quadruple-zeta one, in the DFT code (17 atoms): 132 s on one H100.", "CCSD(T) in a triple-zeta basis, and MP2 in a quadruple-zeta one, in the DFT code, in which at least one calculation stopped for want of memory, 2 runs (15 atoms): 566 to 688 s each on 16 vCPUs (AMD EPYC).", "CCSD(T) in a triple-zeta basis, and MP2 in a quadruple-zeta one, in the DFT code, 2 runs (15 atoms): 3,846 to 4,890 s each on 32 vCPUs (Intel Xeon).", "CCSD(T) in a triple-zeta basis, and MP2 in a quadruple-zeta one, in the DFT code (2 atoms): 3 s on 4 vCPUs (AMD EPYC).", "PBE0-D3(BJ) single points of the two unrelaxed fragments, in the DFT code (15 atoms): 20 s on 4 vCPUs (AMD EPYC)."]}